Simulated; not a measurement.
{"formula": "AgMg2InTe4", "space_group": "I-42m", "property": "relaxed structure and formation energy", "method": {"name": "r²SCAN+rVV10", "program": "dft", "known_error": "On compounds with a large volume per atom in our tests, it missed measured formation enthalpies by 0.06 eV per atom and volumes by 1.7% on average. Its competing phases and elements may have used one too. Put on one zero, their energies agreed within 0.13 meV per atom in nine of ten, but about one magnetic run in fifty ended in another state."}, "notes": ["A learned potential took the relaxation's first steps, and DFT finished it. No distortion of lower symmetry was looked for, except any that an order of spins or orbitals brings, so the crystal may be unstable against one.", "The values with spin–orbit coupling rest on a further run, with no atom moved. All the others leave it out.", "The hull is built from a list of measured and predicted phases of these elements, in the same method. Most of those were relaxed by a learned potential and then loosely by DFT, which in a few left the potential's cell as it was.", "In our tests the cohesive energies of 22 transition metals missed by 0.4 eV per atom on average, and a compound carries its elements' errors in proportion.", "The formation energy is relative to fcc Ag, hcp Mg, fcc In and trigonal Te.", "Our list of phases has no other structure of this formula, so none was compared.", "r²SCAN+rVV10 puts Cu's and Ag's filled d levels too high, so such a compound's gap is typically 0.6 to 1.1 eV too narrow, and can close.", "With spin–orbit coupling a gap in r²SCAN+rVV10 is usually too narrow, so it needn't be nearer the real one than the gap without."], "values": {"formation_energy_eV_per_atom": -0.668, "energy_above_hull_meV_per_atom": 9, "cohesive_energy_eV_per_atom": 3.1, "band_gap_eV": 1.65, "gap_is_direct": true, "least_direct_gap_eV": 1.65, "density_g_per_cm3": 4.86, "volume_Å3_per_atom": 33.42, "magnetic_order": "none", "formation_energy_with_spin_orbit_eV_per_atom": -0.66, "band_gap_with_spin_orbit_eV": 1.43, "least_direct_gap_with_spin_orbit_eV": 1.43, "dimensions_of_bonding": 3, "is_polar": false, "nearest_neighbours_Å": {"Mg–Te": 2.78, "Ag–Te": 2.79, "In–Te": 2.8}, "neighbours": {"Ag": "4 Te at 2.79 Å [AgTe₄ tetrahedron]", "Mg": "4 Te at 2.78 Å [MgTe₄ tetrahedron]", "In": "4 Te at 2.80 Å [InTe₄ tetrahedron]", "Te": "2 Mg at 2.78 Å, 1 Ag at 2.79 Å and 1 In at 2.80 Å"}, "lowest_mixture_of_other_formulas": [{"formula": "MgTe", "space_group": "P6_3mc", "share_of_atoms": 0.5, "formation_energy_eV_per_atom": -1.029, "structure_is_from": "the Materials Project"}, {"formula": "AgInTe2", "space_group": "I-42d", "share_of_atoms": 0.5, "formation_energy_eV_per_atom": -0.325, "structure_is_from": "the Materials Project"}], "energy_above_that_mixture_meV_per_atom": 9}, "structure": {"cell": {"a": 6.484, "c": 12.718}, "sites": [["Ag", "2a", 0, 0, 0], ["Mg", "4d", 0, 0.5, 0.25], ["In", "2b", 0, 0, 0.5], ["Te", "8i", 0.2496, 0.2496, 0.1259]], "relaxed_in": "r²SCAN+rVV10", "before_relaxation": {"source": "a calculated one from the Alexandria database", "space_group": "I-42m", "cell": {"a": 6.561, "c": 12.901}, "sites": [["Ag", "2a", 0, 0, 0], ["Mg", "4d", 0, 0.5, 0.25], ["In", "2b", 0, 0, 0.5], ["Te", "8i", 0.2491, 0.2491, 0.1261]]}}, "notes_on_the_results": {"notes": ["Through its 4 Te, Ag shares corners with 8 Mg and 4 In. Through its 4 Te, Mg shares corners with 4 Ag, 4 Mg (Mg–Te–Mg 111°) and 4 In. Through its 4 Te, In shares corners with 4 Ag and 8 Mg.", "No moments survive from a start with parallel spins.", "The band gap is direct, at Γ."]}, "run_times": {"relaxation_and_ground_state": ["The learned potential PET-MAD, first guess at the structure, which DFT may not use (8 atoms): 10 s on 4 vCPUs (Intel Xeon).", "r²SCAN+rVV10 single point, 3 runs (8 atoms): from 5 s (3×3×3 k-mesh) to 14 s (147 k-points) on 4 vCPUs (Intel Xeon), summing to 29 s.", "r²SCAN+rVV10 relaxation (8 atoms, 32 k-points, 5 steps): 14 s on 4 vCPUs (Intel Xeon Platinum 8488C).", "r²SCAN+rVV10 single point with band energies, 2 runs (8 atoms, 32 k-points): 13 s (bands at 39 k-points) and 16 s (bands at 3 k-points) on 4 vCPUs.", "r²SCAN+rVV10+SOC single point with band energies (8 atoms, 3×3×3 k-mesh, bands at 8 k-points): 13 s on 4 vCPUs (AMD EPYC 9R45).", "r²SCAN+rVV10+SOC single point with band energies (8 atoms, 3×3×3 k-mesh, with a search for the band edges over many further k-points): 7 s on 16 vCPUs (AMD EPYC).", "Together these used 8.2 vCPU-minutes."]}}